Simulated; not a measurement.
{"formula": "Fe2Pd6Au", "space_group": "C2/m", "property": "orbital make-up of the electronic states", "method": {"name": "r²SCAN, with Löwdin's projections of the states", "program": "our DFT code", "known_error": "In our tests on 61 crystals, our DFT code and VASP agreed within 0.05 eV on a centre and 1 point on a share nine times in ten, but another choice of orbitals often changes a share by 10 to 60% of itself, and typically moves a centre by 0.1 eV, or by 0.3 for an early metal's d and 0.7 for a metal's p."}, "notes": ["Our DFT code projects the states on free atoms' orbitals, made orthogonal by Löwdin's method, and our own script averages over energy, so counts and shares are approximate.", "A shell's centre is the mean energy of the middle 80% of its filled states, over all its element's atoms, and its marks are the means around their 10% and 90% points. Its count includes its share of the bonds, so a formally empty shell has one too.", "Energies are from the Fermi level, and states are counted down to −12 eV. A shell may have gaps between its marks, so its centre is a mean and needn't be a level. Weight in a distant band can pull a mark far out, and the centre too.", "Densities of states are of both spins, and are converged to about 5%, except beside narrow peaks and in dips. Those at the Fermi level are averaged over about 0.1 eV, so beside a steep edge they take in its tail.", "The rest of the states lies in shells that aren't named, such as most elements' outer s, or in no orbital, as between the atoms. Most metals' empty p shells aren't projected on, so their neighbours' counts and shares take in part of that weight.", "These states are calculated without spin–orbit coupling, which would split Au 5d.", "The remaining notes are on the crystal's structure and ground state.", "r²SCAN puts the magnetic metals Cr, Fe and Co too low in energy beside many of their compounds, so one that has been made can seem unstable, most of all where that element is among its competing phases.", "r²SCAN can give a metal moments that are too large, or that the real one lacks, and can choose the wrong order."], "structure": {"cell": {"a": 8.658, "b": 3.9, "c": 8.232, "beta": 107.27}, "sites": [["Fe", "4i", 0.3246, 0, 0.7681], ["Pd", "4i", 0.0023, 0, 0.3318], ["Pd", "4i", 0.3325, 0, 0.445], ["Pd", "4i", 0.3331, 0, 0.1127], ["Au", "2a", 0, 0, 0]], "relaxed_in": "r²SCAN", "starting_structure": "a calculated one from the Alexandria database"}, "values": {"filled_shells": {"Fe 3d": {"electrons_per_atom": 6.4, "centre_eV": -3.87, "lower_mark_eV": -5.5, "upper_mark_eV": -1.1}, "Pd 4d": {"electrons_per_atom": 9.4, "centre_eV": -2.8, "lower_mark_eV": -5.1, "upper_mark_eV": -0.9}, "Au 5d": {"electrons_per_atom": 9.7, "centre_eV": -4.66, "lower_mark_eV": -6.0, "upper_mark_eV": -1.8}}, "states_at_the_fermi_level_per_eV_per_atom": 0.63, "mean_states_per_eV_per_atom_in_ranges_from_the_fermi_level": {"−1.5 to 0 eV": 1.2, "−0.3 to 0 eV": 0.67, "0 to 0.3 eV": 0.57, "0 to 1.5 eV": 0.77}, "shares_at_the_fermi_level_percent": {"Pd 4d": 42, "Fe 3d": 34, "Au 5d": 2, "the rest": 22}, "states_at_the_fermi_level_per_eV_per_atom_of_its_element": {"Fe 3d": 0.96, "Pd 4d": 0.4, "Au 5d": 0.12}}, "ground_state": {"method": "r²SCAN", "program": "our DFT code", "energy_above_hull_meV_per_atom": 22, "magnetic_order": "ferromagnetic"}, "notes_on_the_results": {"notes": ["Within 1.5 eV of the Fermi level the density of states, per eV and atom and averaged over about 0.1 eV, is highest (1.67) at −1.35 eV. Within 1.5 eV of the Fermi level it is lowest (0.41) at the upper end of that range."]}, "run_times": {"this_property": ["Our DFT code, r²SCAN single point with density of states (9 atoms, 500 k-points, 3,249-point k-mesh for the density of states, spin-polarised): 1.9 min on 16 vCPUs (AMD EPYC)."]}}